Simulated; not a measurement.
{"formula": "Sr2HfPd3Sb4", "space_group": "P-4m2", "property": "plasma frequency and Fermi velocity", "method": {"name": "r²SCAN", "program": "The DFT code and BoltzTraP2 26.3.1", "known_error": "In our tests on 28 metals, its plasma frequencies missed the measured ones by 13% in the median and were mostly too high, most of all in the magnets Fe and FeSn, at 1.7 and 2.6 times the measured."}, "notes": ["The sums over the Fermi surface are at 300 K, without spin–orbit coupling. The plasma frequency is Drude's, unscreened. All electrons are taken to have one mean free path λ, which isn't calculated. Correlations that make electrons heavier are left out."], "caution": "Some of these results are doubtful; see the notes after them.", "structure": {"cell": {"a": 4.573, "c": 11.676}, "sites": [["Sr", "2g", 0, 0.5, 0.2657], ["Hf", "1a", 0, 0, 0], ["Pd", "1b", 0.5, 0.5, 0], ["Pd", "2g", 0, 0.5, 0.628], ["Sb", "1c", 0.5, 0.5, 0.5], ["Sb", "1d", 0, 0, 0.5], ["Sb", "2g", 0, 0.5, 0.8584]], "relaxed_in": "r²SCAN", "starting_structure": "a calculated one from the Alexandria database"}, "values": {"plasma_frequency_eV": 3.31, "rms_fermi_velocity_1e5_m_per_s": 4.51, "resistivity_times_mean_free_path_1e-16_ohm_m2": 27.8, "lowest_plasma_frequency_eV": 0.93, "highest_plasma_frequency_eV": 4.0, "resistivity_times_mean_free_path_along_best_axis_1e-16_ohm_m2": 20.0, "resistivity_times_mean_free_path_along_worst_axis_1e-16_ohm_m2": 124}, "ground_state": {"method": "r²SCAN", "program": "dft", "energy_above_hull_meV_per_atom": 68, "magnetic_order": "none"}, "notes_on_the_results": {"notes": ["The plasma frequency is 4.00 eV in the ab plane and 0.93 along c, with a root mean square of 3.31. On their own k-mesh, these sums have 0.50 states per eV and atom at the Fermi level.", "The resistivity times λ is 20.0 × 10⁻¹⁶ Ω m² in the ab plane and 124 along c, with a harmonic mean of 27.8.", "These figures aren't quite converged: between the two densest k-meshes that were used, the lowest, the middle and the highest plasma frequency differ by 0.00, 0.18 and 0.18 eV, and their root mean square by 4%.", "A check of the slopes at some points suggests that the interpolation makes the plasma frequency about 5% too low."]}, "run_times": {"this_property": ["r²SCAN single point with band energies (10 atoms, 196 k-points, bands at 40 k-points): 33 s on 4 vCPUs (AMD EPYC).", "r²SCAN single point with band energies, 20 runs (10 atoms, 196 k-points): from 14 s (bands at 92 k-points) to 72 s (bands at 1,350 k-points) on 16 vCPUs (AMD EPYC), summing to 17 min.", "BoltzTraP2, band interpolation and Boltzmann transport, 5 runs (10 atoms, 4 bands): from 3 s (40 irreducible k-points) to 16 s (1,350 irreducible k-points) on 4 vCPUs (AMD EPYC), summing to 33 s.", "BoltzTraP2, band interpolation and Boltzmann transport, 2 runs (10 atoms, 4 bands): 59 s (3,696 irreducible k-points) and 11 min (9,912 irreducible k-points) on 32 vCPUs.", "Together these used 11 vCPU-hours."]}}